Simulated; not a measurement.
{"formula": "CaYPd4Ge2", "space_group": "P-6m2", "property": "orbital make-up of the electronic states", "method": {"name": "r²SCAN, with Löwdin's projections of the states", "program": "our DFT code", "known_error": "In our tests on 61 crystals, our DFT code and VASP agreed within 0.05 eV on a centre and 1 point on a share nine times in ten, but another choice of orbitals often changes a share by 10 to 60% of itself, and typically moves a centre by 0.1 eV, or by 0.3 for an early metal's d and 0.7 for a metal's p."}, "notes": ["Our DFT code projects the states on free atoms' orbitals, made orthogonal by Löwdin's method, and our own script averages over energy, so counts and shares are approximate.", "A shell's centre is the mean energy of the middle 80% of its filled states, over all its element's atoms, and its marks are the means around their 10% and 90% points. Its count includes its share of the bonds, so a formally empty shell has one too.", "Energies are from the Fermi level, and states are counted down to −12 eV, or −17 for Y 4d, Ge 4s and Ge 4p. A shell may have gaps between its marks, so its centre is a mean and needn't be a level. Weight in a distant band can pull a mark far out, and the centre too.", "Densities of states are of both spins, and are converged to about 5%, except beside narrow peaks and in dips. Those at the Fermi level are averaged over about 0.1 eV, so beside a steep edge they take in its tail.", "The rest of the states lies in shells that aren't named, such as most elements' outer s, or in no orbital, as between the atoms. Most metals' empty p shells aren't projected on, so their neighbours' counts and shares take in part of that weight.", "The empty d shell of Ca is projected on for the shares, and not for the counts.", "The d shells of Ca and Y are wide enough to take in part of the neighbours' states, so their weight in the filled states and at the Fermi level can be too high."], "structure": {"cell": {"a": 4.346, "c": 9.204}, "sites": [["Ca", "1a", 0, 0, 0], ["Y", "1d", "1/3", "2/3", 0.5], ["Pd", "2g", 0, 0, 0.3303], ["Pd", "2h", "1/3", "2/3", 0.1831], ["Ge", "2i", "2/3", "1/3", 0.2525]], "relaxed_in": "r²SCAN", "starting_structure": "a calculated one from the Open Quantum Materials Database"}, "values": {"filled_shells": {"Y 4d": {"electrons_per_atom": 1.9, "centre_eV": -2.78, "lower_mark_eV": -6.6, "upper_mark_eV": -0.4}, "Pd 4d": {"electrons_per_atom": 9.3, "centre_eV": -3.38, "lower_mark_eV": -4.9, "upper_mark_eV": -2.0}, "Ge 4s": {"electrons_per_atom": 1.5, "centre_eV": -8.96, "lower_mark_eV": -10.0, "upper_mark_eV": -2.6}, "Ge 4p": {"electrons_per_atom": 3.1, "centre_eV": -3.21, "lower_mark_eV": -5.5, "upper_mark_eV": -0.4}}, "states_at_the_fermi_level_per_eV_per_atom": 0.49, "mean_states_per_eV_per_atom_in_ranges_from_the_fermi_level": {"−1.5 to 0 eV": 0.46, "−0.3 to 0 eV": 0.54, "0 to 0.3 eV": 0.45, "0 to 1.5 eV": 0.46}, "shares_at_the_fermi_level_percent": {"Ge 4p": 36, "Pd 4d": 24, "Y 4d": 14, "Ca 3d": 7, "Ge 4s": 2, "the rest": 18}, "states_at_the_fermi_level_per_eV_per_atom_of_its_element": {"Ca 3d": 0.27, "Y 4d": 0.54, "Pd 4d": 0.23, "Ge 4s": 0.034, "Ge 4p": 0.71}}, "ground_state": {"method": "r²SCAN", "program": "our DFT code", "energy_above_hull_meV_per_atom": 87, "magnetic_order": "none"}, "notes_on_the_results": {"notes": ["Within 1.5 eV of the Fermi level the density of states, per eV and atom and averaged over about 0.1 eV, is highest (0.55) at −0.20 eV. Within 1.5 eV of the Fermi level it is lowest (0.30) at −1.45 eV."]}, "run_times": {"this_property": ["Our DFT code, r²SCAN single point with density of states, 2 runs (8 atoms, 400 k-points, 2,268-point k-mesh for the density of states): 83 to 86 s each on 4 vCPUs (Intel Xeon).", "Of these, the runs added for the analysis of the shells (methods run: r²SCAN) used 5.5 vCPU-minutes.", "Of these, the runs added for the analysis of the Fermi level (methods run: r²SCAN) used 5.7 vCPU-minutes.", "A calculation may also rest on runs that weren't added for it."]}}